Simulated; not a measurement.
{"formula": "W4Mn3", "space_group": "P6/mmm", "property": "optical response and colour of a metal", "method": {"name": "r²SCAN", "program": "dft", "known_error": "In our tests on 21 metals, its reflectance near 633 nm missed the measured one by 4 percentage points in the median, but by 19 to 28 in copper, TiN and AuAl₂, and in an earlier test by 38 in VN."}, "notes": ["The spectrum is that of independent particles, without local fields or spin–orbit coupling. The free electrons' damping isn't calculated, but taken as 0.1 eV. The transitions between bands are smeared by 0.1 eV, and their lifetimes, which would smooth peaks and dips, are left out.", "A reflectance is a flat surface's at normal incidence, and the colour is that of its mirror reflection in daylight. They and ε are means over polarisations. The film is free-standing and has that mean ε, and the sunlight is AM1.5G. The sphere is far smaller than the wavelength, and a value for a range is a mean over photon energy.", "These are the figures of the magnetic order that is given, and can change much with that order. The plasma energy and colour can be far off if the moments are false. Its magnetic order, with its orbitals, has less symmetry than the structure, and so adds to any difference between polarisations. Domains, or warmth, would average that part out.", "The lowest plasmon is taken as the first energy at which ε₁ rises through zero with an ε₂ under 2, or under 5 if that zero is sharp.", "The remaining notes are on the crystal's structure and ground state.", "r²SCAN can give a metal moments that are too large, or that the real one lacks, and can choose the wrong order."], "caution": "The crystal's structure or ground state is in some doubt; see the notes after the results.", "values": {"unscreened_plasma_energy_of_free_electrons_eV": 2.43, "least_unscreened_plasma_energy_over_polarisations_eV": 1.86, "polarisation_of_plasmon_and_onset": "along c", "lowest_plasmon_eV": null, "interband_onset_eV": null, "reflectance_percent": {"450 nm": 56, "550 nm": 59, "633 nm": 60, "650 nm": 61}, "permittivity_at_633_nm": {"ε1": -0.78, "ε2": 30}, "interband_ε2": {"0.5 eV": 103, "0.75 eV": 71, "1 eV": 63, "1.25 eV": 54, "1.5 eV": 39, "2 eV": 29, "3 eV": 20, "5 eV": 14}, "plasmonic_quality_−ε1/ε2_at_633_nm": 0.03, "colour_CIELAB": {"L*": 81, "a*": 0, "b*": 3, "C*": 3}, "sunlight_absorbed_by_an_opaque_piece_percent": 37, "daylight_through_a_10_nm_film_percent": 15, "width_of_hyperbolic_range_eV": 0.0, "absorption_of_a_small_sphere_in_water_um2_per_um3": {"400 to 700 nm": 10, "700 to 1350 nm": 3.2}, "mean_interband_ε2_from_800_to_2500_nm": 63}, "structure": {"cell": {"a": 4.841, "c": 4.913}, "sites": [["W", "2c", "1/3", "2/3", 0], ["W", "2e", 0, 0, 0.2477], ["Mn", "3g", 0.5, 0, 0.5]], "relaxed_in": "r²SCAN", "starting_structure": "a calculated one from the Alexandria database"}, "ground_state": {"method": "r²SCAN", "program": "dft", "energy_above_hull_meV_per_atom": 141, "magnetic_order": "antiferromagnetic"}, "notes_on_the_results": {"notes": ["The free electrons' plasma energy is 2.43 eV (2.1 across c and 2.9 along c). The plasmon is given for light polarised along c, where the crystal conducts best. That polarisation's ε₁ first rises through zero at 0.16 eV, but with an ε₂ of 402 that is too damped to count as a plasmon. That polarisation has no plasmon up to 24 eV.", "For light polarised along c, the ε₂ of the transitions between bands is already over 1 at 0.3 eV, the lowest energy that is looked at, so no onset is given.", "At 633 nm, by axis, ε is 1.3 + 29i across c and −4.9 + 33i along c. Depending on the polarisation, it reflects 59% across c and 64% along c, a contrast of 6 points by the unrounded values.", "The absorption of a small sphere of it in water has no strong, clear peak between 0.5 and 5 eV, but rises to 39 μm² per μm³ by 5 eV. The sphere's plasmon needs ε₁ near −3.5 and a small ε₂.", "From 0.55 eV to 3.07 eV, ε₁ is negative for one polarisation and positive for another, and that is the widest of several such stretches. But to count as hyperbolic it has to be larger in size than ε₂ in both, and no such range is 0.05 eV wide. Within that stretch it comes nearest at 2.08 eV, where ε is 2.8 + 28i across c and −4.6 + 30i along c.", "The remaining notes are on the crystal's structure and ground state.", "In its magnetic order, a distortion strains the crystal by up to 0.3% and shifts atoms by up to 0.07 Å, which is averaged out in the structure that is given."]}, "run_times": {"this_property": ["r²SCAN single point with independent-particle optics (14 atoms, 540 k-points, 234 bands, k·p interpolation between the k-points, spin-polarised): 6.3 min on 16 vCPUs (Intel Xeon)."]}}